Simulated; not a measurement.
{"formula": "W4Mo5", "space_group": "I4/mmm", "property": "optical response and colour of a metal", "method": {"name": "r²SCAN", "program": "dft", "known_error": "In our tests on 21 metals, its reflectance near 633 nm missed the measured one by 4 percentage points in the median, but by 19 to 28 in copper, TiN and AuAl₂, and in an earlier test by 38 in VN."}, "notes": ["The spectrum is that of independent particles, without local fields or spin–orbit coupling. The free electrons' damping isn't calculated, but taken as 0.1 eV. The transitions between bands are smeared by 0.1 eV, and their lifetimes, which would smooth peaks and dips, are left out.", "A reflectance is a flat surface's at normal incidence, and the colour is that of its mirror reflection in daylight. They and ε are means over polarisations. The film is free-standing and has that mean ε, and the sunlight is AM1.5G. The sphere is far smaller than the wavelength, and a value for a range is a mean over photon energy.", "The lowest plasmon is taken as the first energy at which ε₁ rises through zero with an ε₂ under 2, or under 5 if that zero is sharp. The strongest peak of energy loss can lie far higher. Over 8 eV ε₁ often grazes zero, so the plasmon can be many eV wide, and another zero could have counted. Its energy hasn't been tested against measurement."], "structure": {"cell": {"a": 9.477, "c": 3.158}, "sites": [["W", "8i", 0.333, 0, 0], ["Mo", "2a", 0, 0, 0], ["Mo", "8h", 0.3335, 0.3335, 0]], "relaxed_in": "r²SCAN", "starting_structure": "a calculated one from the Alexandria database"}, "values": {"unscreened_plasma_energy_of_free_electrons_eV": 7.5, "least_unscreened_plasma_energy_over_polarisations_eV": 7.36, "polarisation_of_plasmon_and_onset": "none, as they are those of the mean ε", "lowest_plasmon_eV": 10.86, "interband_onset_eV": null, "reflectance_percent": {"450 nm": 57, "550 nm": 58, "633 nm": 58, "650 nm": 58}, "permittivity_at_633_nm": {"ε1": 4.2, "ε2": 30}, "interband_ε2": {"0.5 eV": 25, "0.75 eV": 25, "1 eV": 22, "1.25 eV": 18, "1.5 eV": 20, "2 eV": 29, "3 eV": 24, "5 eV": 27}, "colour_CIELAB": {"L*": 80, "a*": 1, "b*": 1, "C*": 1}, "sunlight_absorbed_by_an_opaque_piece_percent": 36, "daylight_through_a_10_nm_film_percent": 15, "width_of_hyperbolic_range_eV": 0.0, "absorption_of_a_small_sphere_in_water_um2_per_um3": {"400 to 700 nm": 9.3, "700 to 1350 nm": 5.0}, "mean_interband_ε2_from_800_to_2500_nm": 21}, "ground_state": {"method": "r²SCAN", "program": "dft", "energy_above_hull_meV_per_atom": 12, "magnetic_order": "none"}, "notes_on_the_results": {"notes": ["The free electrons' plasma energy is 7.50 eV (7.4 across c and 7.8 along c). The mean ε₁ first rises through zero at 1.50 eV, but with an ε₂ of 21 that is too damped to count as a plasmon. The lowest zero that is sharp, or has little loss, is the plasmon at 10.86 eV.", "Up to 8 eV, the mean ε₂ of the transitions between bands has local peaks of 29 at 2.0 eV and 27 at 5.0 eV. It is already over 1 at 0.3 eV, the lowest energy that is looked at, so no onset is given. A clear window, in which it stays under 1 just above the plasmon, is looked for only where the plasmon lies under 5 eV.", "Between 0.5 and 5 eV, a small sphere of it in water absorbs with its most prominent peak at 1.44 eV, where its cross-section for each volume is 7.5 μm² per μm³ and ε is −2.8 + 21i for the polarisation that absorbs most. By 5 eV that cross-section has risen further, to 20. The sphere's plasmon needs ε₁ near −3.5 and a small ε₂.", "From 4.69 eV to 4.80 eV, ε₁ is negative for one polarisation and positive for another. But to count as hyperbolic it has to be larger in size than ε₂ in both, and no such range is 0.05 eV wide. Within that stretch it comes nearest at 4.72 eV, where ε is 0.93 + 24i across c and −0.94 + 25i along c."]}, "run_times": {"this_property": ["r²SCAN single point with independent-particle optics (9 atoms, 648 k-points, 159 bands, k·p interpolation between the k-points): 3.4 min on 4 vCPUs (AMD EPYC)."]}}